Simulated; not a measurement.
{"formula": "TiMnPd14", "space_group": "P4/mmm", "property": "orbital make-up of the electronic states", "method": {"name": "r²SCAN, with Löwdin's projections of the states", "program": "our DFT code", "known_error": "In our tests on 61 crystals, our DFT code and VASP agreed within 0.05 eV on a centre and 1 point on a share nine times in ten, but another choice of orbitals often changes a share by 10 to 60% of itself, and typically moves a centre by 0.1 eV, or by 0.3 for an early metal's d and 0.7 for a metal's p."}, "notes": ["Our DFT code projects the states on free atoms' orbitals, made orthogonal by Löwdin's method, and our own script averages over energy, so counts and shares are approximate.", "A shell's centre is the mean energy of the middle 80% of its filled states, over all its element's atoms, and its marks are the means around their 10% and 90% points. Its count includes its share of the bonds, so a formally empty shell has one too.", "Energies are from the Fermi level, and states are counted down to −12 eV, or −17 for Ti 3d. A shell may have gaps between its marks, so its centre is a mean and needn't be a level. Weight in a distant band can pull a mark far out, and the centre too.", "Densities of states are of both spins, and are converged to about 5%, except beside narrow peaks and in dips. Those at the Fermi level are averaged over about 0.1 eV, so beside a steep edge they take in its tail.", "The rest of the states lies in shells that aren't named, such as most elements' outer s, or in no orbital, as between the atoms. Most metals' empty p shells aren't projected on, so their neighbours' counts and shares take in part of that weight.", "The remaining notes are on the crystal's structure and ground state.", "r²SCAN can give a metal moments that are too large, or that the real one lacks, and can choose the wrong order."], "caution": "The crystal's structure or ground state is in some doubt; see the notes after the results.", "values": {"filled_shells": {"Ti 3d": {"electrons_per_atom": 2.6, "centre_eV": -2.68, "lower_mark_eV": -4.8, "upper_mark_eV": -0.7}, "Mn 3d": {"electrons_per_atom": 5.4, "centre_eV": -2.94, "lower_mark_eV": -4.8, "upper_mark_eV": -1.0}, "Pd 4d": {"electrons_per_atom": 9.3, "centre_eV": -2.66, "lower_mark_eV": -4.7, "upper_mark_eV": -0.6}}, "states_at_the_fermi_level_per_eV_per_atom": 0.88, "mean_states_per_eV_per_atom_in_ranges_from_the_fermi_level": {"−1.5 to 0 eV": 1.56, "−0.3 to 0 eV": 1.25, "0 to 0.3 eV": 0.69, "0 to 1.5 eV": 0.52}, "shares_at_the_fermi_level_percent": {"Pd 4d": 87, "Ti 3d": 3, "Mn 3d": 1, "the rest": 10}, "states_at_the_fermi_level_per_eV_per_atom_of_its_element": {"Ti 3d": 0.35, "Mn 3d": 0.13, "Pd 4d": 0.87}}, "structure": {"cell": {"a": 5.528, "c": 7.79}, "sites": [["Ti", "1a", 0, 0, 0], ["Mn", "1c", 0.5, 0.5, 0], ["Pd", "1b", 0, 0, 0.5], ["Pd", "1d", 0.5, 0.5, 0.5], ["Pd", "2e", 0, 0.5, 0.5], ["Pd", "2f", 0, 0.5, 0], ["Pd", "8r", 0.248, 0.248, 0.2437]], "relaxed_in": "r²SCAN", "starting_structure": "a calculated one from the Alexandria database"}, "ground_state": {"method": "r²SCAN", "program": "our DFT code", "energy_above_hull_meV_per_atom": 20, "magnetic_order": "ferromagnetic", "kind_of_order_is_decided_in_this_method": false}, "notes_on_the_results": {"notes": ["Within 1.5 eV of the Fermi level the density of states, per eV and atom and averaged over about 0.1 eV, is highest (2.02) at the lower end of that range. Within 1.5 eV of the Fermi level it is lowest (0.36) at +1.05 eV.", "The remaining notes are on the crystal's structure and ground state.", "The magnetic order is undecided, since the lowest states are too close to rank with confidence."]}, "run_times": {"this_property": ["Our DFT code, r²SCAN single point with density of states (16 atoms, 245 k-points, 1,296-point k-mesh for the density of states, spin-polarised): 2.4 min on 16 vCPUs (Intel Xeon)."]}}